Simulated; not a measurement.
{"formula": "Sr3Pd7Ga2", "space_group": "R-3m", "property": "relaxed structure and formation energy", "method": {"name": "r²SCAN", "program": "dft", "known_error": "On alloys and other crystals with few anions or none in our tests, it missed measured formation enthalpies by 0.05 eV per atom and volumes by 1.5% on average. Its competing phases and elements may have used any of our builds. Put on one zero, their energies agreed within 0.13 meV per atom in nine of ten, but about one magnetic run in fifty ended in another state."}, "notes": ["A learned potential took the relaxation's first steps, and DFT finished it. No distortion of lower symmetry was looked for, except any that an order of spins or orbitals brings, so the crystal may be unstable against one.", "The hull is built from a list of measured and predicted phases of these elements, in the same method. Most of those were relaxed by a learned potential and then loosely by DFT, which in a few left the potential's cell as it was.", "In our tests the cohesive energies of 22 transition metals missed by 0.4 eV per atom on average, and a compound carries its elements' errors in proportion.", "The states at the Fermi level are averaged over about 0.1 eV.", "A label such as Sr1 counts that element's sites, in the structure's order.", "The formation energy is relative to fcc Sr (ferromagnetic in r²SCAN, unlike the real metal; the moments lower that metal by about 8 meV per Sr atom), fcc Pd (ferromagnetic in r²SCAN, unlike the real metal; the moments lower that metal by about 10 meV per Pd atom) and α-Ga.", "Our list of phases has no other structure of this formula, so none was compared."], "values": {"formation_energy_eV_per_atom": -0.737, "energy_above_hull_meV_per_atom": 0, "cohesive_energy_eV_per_atom": 4.05, "band_gap_eV": 0.0, "states_at_fermi_level_per_eV_per_atom": 0.32, "unenhanced_sommerfeld_coefficient_mJ_per_K2_per_mol_of_atoms": 0.76, "density_g_per_cm3": 8.14, "volume_Å3_per_atom": 19.5, "magnetic_order": "none", "dimensions_of_bonding": 3, "is_polar": false, "nearest_neighbours_Å": {"Pd–Ga": 2.51, "Pd–Pd": 2.8, "Sr–Ga": 3.27, "Sr–Pd": 3.27}, "neighbours": {"Sr1": "6 Ga at 3.27 Å, 12 Pd at 3.42 Å and 2 Sr at 3.56 Å", "Sr2": "12 Pd (6 at 3.27, 3 at 3.34 and 3 at 3.36 Å) and 4 Sr (3 at 3.52 and 1 at 3.56 Å)", "Pd1": "6 Pd at 2.80 Å and 6 Sr at 3.34 Å [icosahedron]", "Pd2": "2 Ga at 2.51 and 2.54 Å (81° apart), 5 Pd (1 at 2.80, 2 at 2.81 and 2 at 2.85 Å) and 5 Sr (2 at 3.27, 1 at 3.36 and 2 at 3.42 Å)", "Ga": "6 Pd (3 at 2.51 and 3 at 2.54 Å), 3 Sr at 3.27 Å and 3 Ga at 3.27 Å"}, "lowest_mixture_of_other_formulas": [{"formula": "SrPd2", "space_group": "Fd-3m", "share_of_atoms": 0.5, "formation_energy_eV_per_atom": -0.661, "structure_is_from": "the Materials Project"}, {"formula": "SrPd3Ga2", "space_group": "P6/mmm", "share_of_atoms": 0.5, "formation_energy_eV_per_atom": -0.812, "structure_is_from": "OQMD"}], "energy_above_that_mixture_meV_per_atom": 0}, "structure": {"cell": {"a": 5.668, "c": 25.238}, "sites": [["Sr", "3a", 0, 0, 0], ["Sr", "6c", 0, 0, 0.141], ["Pd", "3b", 0, 0, 0.5], ["Pd", "18h", 0.1655, 0.8345, 0.4095], ["Ga", "6c", 0, 0, 0.3323]], "relaxed_in": "r²SCAN", "before_relaxation": {"source": "a guess, made by putting other elements into another crystal's structure, and relaxing or resizing it with learned potentials", "space_group": "R-3m", "cell": {"a": 5.671, "c": 25.214}, "sites": [["Sr", "3a", 0, 0, 0], ["Sr", "6c", 0, 0, 0.1416], ["Pd", "3b", 0, 0, 0.5], ["Pd", "18h", 0.166, 0.834, 0.41], ["Ga", "6c", 0, 0, 0.3324]]}}, "notes_on_the_results": {"notes": ["The relaxed crystal is itself among the listed phases, one built by analogy with a form of Ca₃Pd₇Ga₂.", "No lower state came from starting with parallel spins."]}, "run_times": {"relaxation_and_ground_state": ["The learned potential PET-MAD, first guess at the structure, which DFT may not use (12 atoms): 11 s on 4 vCPUs (Intel Xeon).", "r²SCAN single point, 5 runs (12 atoms): from 12 s (49 k-points, spin-polarised) to 23 s (196 k-points, spin-polarised, light settings) on 4 vCPUs (AMD EPYC), summing to 89 s.", "r²SCAN relaxation (12 atoms, 196 k-points, 4 steps): 10 s on 16 vCPUs (AMD EPYC).", "r²SCAN single point with band energies (12 atoms, 196 k-points, bands at 150 k-points): 18 s on 16 vCPUs (AMD EPYC).", "Together these used 14 vCPU-minutes."]}}